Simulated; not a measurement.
{"material": "amorphous Al₅₀Bi₅₀ oxide", "nominal_atomic_percent": {"Al": 20.0, "Bi": 20.0, "O": 60.0}, "how_its_cells_were_made": "The learned potential PET-MAD-S 1.6 cooled 6 melts of about 100 atoms (starting temperature 3700 to 3900 K) at 81 to 85 K/ps, with its pressure corrected to DFT's, to 45% of their starting temperature, and then to 300 K in a few ps. VASP, in r²SCAN+rVV10 without spin, then relaxed each glass's atoms and volume at 0 K. Springs kept the hot anions from pairing. So fast a quench leaves more disorder than a real glass has, and the composition may really crystallise or unmix.", "cell": "Number 5 of 6. One cell's values scatter about the glass's.", "atoms_in_the_cell": {"Al": 20, "Bi": 20, "O": 60}, "structure": {"method": "A learned potential's quench, last relaxed in r²SCAN+rVV10 by our DFT code.", "cubic_cell_side_angstrom": 11.38, "positions_angstrom": {"Al": [[10.21, 7.12, 0.71], [9.23, 10.72, 8.97], [0.69, 4.61, 8.19], [3.66, 5.8, 7.89], [6.56, 3.27, 0.05], [8.89, 0.29, 6.37], [5.14, 0.91, 1.7], [11.22, 6.52, 9.76], [1.54, 4.19, 2.82], [1.26, 5.13, 5.38], [2.35, 2.23, 0.92], [1.74, 8.46, 8.52], [4.49, 3.96, 2.14], [0.51, 10.91, 6.99], [4.21, 4.18, 5.16], [0.34, 1.61, 9.79], [10.66, 4.24, 0.47], [7.1, 8.22, 8.8], [3.91, 3.3, 9.88], [8.05, 9.18, 0.2]], "Bi": [[7.04, 2.46, 3.64], [6.09, 1.96, 7.27], [9.62, 5.13, 3.45], [5.59, 6.29, 10.64], [9.26, 1.24, 0.3], [8.57, 4.54, 9.06], [0.74, 9.48, 0.58], [9.88, 8.02, 7.29], [4.99, 9.23, 6.94], [2.33, 5.72, 0.17], [2.14, 2.42, 7.01], [4.27, 9.24, 2.19], [9.05, 9.08, 3.44], [1.38, 8.57, 4.93], [6.28, 0.21, 9.93], [9.66, 3.2, 6.28], [2.98, 11.34, 9.6], [3.9, 0.28, 4.56], [6.7, 6.11, 6.66], [10.94, 0.6, 3.9]], "O": [[2.97, 7.3, 8.39], [0.97, 11.21, 5.29], [9.72, 8.68, 0.19], [9.14, 11.05, 4.71], [8.15, 10.78, 10.66], [5.68, 6.89, 8.44], [10.74, 10.13, 2.63], [10.42, 1.3, 6.4], [4.51, 2.66, 6.0], [3.68, 11.22, 2.27], [10.02, 5.73, 10.95], [2.34, 4.61, 7.42], [3.42, 2.13, 8.65], [9.86, 6.99, 2.37], [1.73, 1.04, 11.0], [4.25, 9.55, 4.34], [10.61, 5.63, 8.28], [9.45, 4.03, 1.71], [0.34, 5.07, 3.82], [1.32, 2.52, 2.29], [2.69, 3.54, 11.13], [5.6, 4.54, 0.97], [0.6, 2.89, 8.6], [8.14, 6.54, 8.32], [0.05, 8.01, 8.83], [7.07, 8.01, 10.65], [10.73, 8.44, 5.13], [7.08, 4.84, 10.49], [5.7, 0.83, 3.5], [6.66, 2.04, 1.47], [0.5, 7.37, 0.04], [3.05, 4.93, 2.23], [2.27, 8.67, 1.82], [0.23, 4.1, 6.37], [7.63, 1.65, 5.79], [5.05, 11.32, 6.47], [10.37, 0.42, 9.93], [5.8, 9.64, 8.9], [5.28, 3.97, 3.75], [8.71, 9.03, 8.85], [6.97, 8.46, 6.81], [8.13, 0.3, 7.96], [5.32, 2.49, 10.46], [2.52, 4.11, 4.63], [4.23, 4.92, 9.34], [7.65, 9.53, 1.85], [5.3, 11.12, 0.34], [1.59, 9.45, 7.06], [7.96, 2.37, 10.58], [4.55, 5.52, 6.31], [10.84, 2.71, 11.0], [1.54, 6.74, 5.87], [7.02, 4.07, 7.49], [9.68, 2.95, 4.24], [3.98, 2.29, 1.69], [10.26, 10.36, 7.39], [1.25, 0.45, 8.38], [2.02, 9.49, 9.98], [1.16, 5.37, 9.77], [0.7, 4.9, 1.24]]}}, "density": {"method": "The volume that VASP's r²SCAN+rVV10 gave after the learned potential's quench.", "known_error": "It was 4% from the measured density (root mean square) in 45 oxide glasses and dense films.", "g_per_cm3": 6.4}, "thermal_conductivity": {"method": "Calculated by the harmonic theory of Allen and Feldman, in r²SCAN+rVV10 without spin, by our plane-wave PAW DFT code. That relaxed the cell's atoms again at its volume, to 0.003 eV/Å, and found its force constants by perturbation theory, at 500 eV and Γ. They were interpolated to 4×4×4 wavevectors, with the long-ranged forces of the Born charges. A mode's diffusivity sums its couplings to the others by the heat flux, and we gave that sum's delta function a Gaussian's standard deviation of 1.1 meV, which is four spacings of the lower half of the modes. The modes have Bose–Einstein statistics, and the structure is frozen at every temperature. Anharmonicity, the long free paths of sound waves, any electrons' heat and a film's interfaces are left out.", "known_error": "It usually reads low, and it failed its check on films. For about 55 bulk oxide glasses at room temperature, it gave a median 0.8 of the measured value, and 0.65 to 1.1 for eight in ten. About a quarter of those were measured as diffusivities, which we multiplied by our own heat capacities. For 19 oxide and nitride films the median was 0.8 too, but that range was 0.5 to 1.6, and it predicted the changes between one laboratory's films no better than assuming none. In–Zn and In–Ga–Zn oxides read 0.45 to 0.75, and no oxide of Hf or Zr could be checked. Other temperatures are nearly unchecked, and the cold values can be much lower still, as Si₃N₄'s was at 100 K.", "at_300_k_w_per_m_k": 0.583, "along_x_y_and_z_at_300_k_w_per_m_k": [0.52, 0.611, 0.618], "by_temperature_w_per_m_k": {"100 K": 0.266, "150 K": 0.381, "200 K": 0.471, "250 K": 0.536, "300 K": 0.583, "400 K": 0.642, "500 K": 0.675, "600 K": 0.695}}, "dielectric_response": {"method": "Perturbation theory in r²SCAN+rVV10 by our DFT code, on a shifted 2×2×2 mesh, with the ions' part from the harmonic modes at Γ. One soft mode can dominate that part in a cell.", "known_error": "These weren't themselves checked against measurements. In 356 oxide cells both constants were a median 2% above those of a method in VASP, whose static constant erred by about 25% against measured oxides. That one was 1.6 to 1.8 times too high for five of nine films with much La or Zr, and only 0.4 to 0.6 of the four highest measured constants, those of Nb₂O₅, SrTa₂O₆, LaLuO₃ and a bismuth borate.", "electronic_dielectric_constant": 4.13, "static_dielectric_constant": 18.1, "mean_born_charges_e": {"Al": 2.88, "Bi": 3.77, "O": -2.21}}, "run_times": ["r²SCAN+rVV10 relaxation, perturbation theory with a field and Allen–Feldman sums in our DFT code (100 atoms): 582 s on 16 vCPUs (AMD EPYC)."]}